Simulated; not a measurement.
{"formula": "Sr3Fe2O5", "space_group": "Immm", "property": "band gap", "method": {"name": "HSE06, without phonons or spin–orbit coupling", "program": "dft", "known_error": "In our tests on 44 magnetic insulators of 3d metals, HSE06 missed the measured gap, mostly an edge of absorption, by 0.7 eV on average, and was usually too wide."}, "notes": ["Whether the gap is direct is judged in the zone of the magnetic cell, which is twice as large as the crystal's primitive cell and folds its bands.", "The remaining notes are on the crystal's structure and ground state.", "r²SCAN+U can choose the wrong magnetic order, or give one to a crystal that really has none."], "caution": "The crystal's structure or ground state is in some doubt; see the notes after the results.", "values": {"band_gap_eV": 2.22, "gap_type": "indirect", "least_direct_gap_eV": 2.38, "sizes_of_the_largest_moments_within_atomic_spheres_μB": {"Fe": 3.41}}, "measured": ["Measured: ordered moment 2.76 μB (for Fe, 1.4 K, neutron powder diffraction)."], "structure": {"cell": {"a": 3.501, "b": 3.971, "c": 20.941}, "sites": [["Sr", "2a", 0, 0, 0], ["Sr", "4i", 0, 0, 0.1878], ["Fe", "4i", 0, 0, 0.4036], ["O", "2c", 0.5, 0.5, 0], ["O", "4i", 0, 0, 0.3073], ["O", "4j", 0.5, 0, 0.0956]], "relaxed_in": "r²SCAN+U (U = 2.5 eV on Fe)", "starting_structure": "a calculated one from the Materials Project"}, "ground_state": {"method": "r²SCAN+U", "program": "dft", "energy_above_hull_meV_per_atom": 15, "band_gap_eV": 1.45, "magnetic_order": "antiferromagnetic"}, "notes_on_the_results": {"notes": ["The remaining notes are on the crystal's structure and ground state.", "The lowest calculated mixture of competing phases rests on the fitted energy of Fe, with which that metal's compounds are usually off by 0.1 eV for each of its atoms, and seldom by over 0.3. Alloys and other metal-rich compounds of Fe are left out in r²SCAN+U, and one of them might lower the mixture."]}, "run_times": {"this_property": ["HSE06 single point with band energies (20 atoms, 32 k-points, bands at 4 k-points, spin-polarised): 8.0 min on 16 vCPUs (Intel Xeon)."]}}